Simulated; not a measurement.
{"material": "amorphous Zr₈₀B₂₀", "nominal_atomic_percent": {"B": 20.0, "Zr": 80.0}, "how_its_cells_were_made": "The learned potential PET-MAD-S 1.6 cooled 6 melts of about 100 atoms (starting temperature 3700 to 4300 K) at 100 to 320 K/ps, with its pressure corrected to DFT's, to 45% of their starting temperature, and then to 300 K in a few ps. VASP, in r²SCAN at one k-point, without spin, then relaxed each glass's atoms and volume at 0 K. So fast a quench leaves more disorder than a real glass has, and the composition may really crystallise or unmix.", "cell": "Number 4 of 6. One cell's values scatter about the glass's.", "atoms_in_the_cell": {"B": 20, "Zr": 80}, "structure": {"method": "A learned potential's quench, relaxed in r²SCAN by VASP.", "cubic_cell_side_angstrom": 12.562, "positions_angstrom": {"B": [[10.33, 4.06, 4.24], [6.51, 4.26, 10.78], [8.65, 9.25, 10.21], [10.34, 11.2, 4.07], [4.61, 7.02, 5.36], [1.92, 5.34, 9.05], [8.58, 9.79, 0.92], [9.3, 1.78, 6.7], [4.64, 5.07, 0.87], [1.5, 0.96, 5.77], [0.88, 0.18, 4.33], [9.79, 4.24, 2.6], [5.96, 2.9, 9.93], [12.43, 2.12, 8.87], [1.55, 12.47, 2.74], [6.71, 5.7, 9.9], [3.57, 5.31, 12.0], [6.18, 11.59, 9.22], [1.7, 9.01, 1.81], [8.0, 10.17, 11.85]], "Zr": [[12.18, 4.53, 8.61], [3.7, 0.79, 1.32], [11.62, 0.59, 11.11], [4.98, 3.31, 2.81], [10.62, 9.34, 2.16], [5.66, 11.85, 6.62], [2.32, 0.22, 11.12], [1.14, 5.75, 11.45], [5.88, 12.08, 11.63], [7.01, 1.52, 1.56], [8.39, 7.71, 12.18], [9.49, 9.23, 5.13], [10.01, 2.46, 9.0], [12.51, 8.0, 5.52], [10.51, 10.02, 11.64], [8.1, 11.16, 3.12], [7.32, 1.12, 8.3], [7.98, 7.98, 2.74], [7.1, 1.86, 5.39], [2.62, 6.45, 6.94], [6.13, 9.55, 1.04], [0.92, 1.69, 0.88], [4.27, 4.67, 9.47], [10.33, 6.45, 3.83], [9.42, 1.82, 3.81], [2.81, 11.51, 5.2], [10.55, 5.87, 0.85], [5.64, 6.53, 11.79], [1.97, 3.34, 7.03], [5.42, 6.39, 2.96], [0.56, 11.23, 0.67], [4.36, 9.0, 6.81], [1.63, 0.4, 8.08], [12.07, 11.57, 5.86], [2.85, 8.34, 4.12], [2.07, 2.17, 3.76], [5.32, 0.12, 3.68], [3.27, 7.32, 0.95], [10.87, 6.98, 10.48], [6.96, 4.14, 8.17], [2.76, 5.18, 4.21], [1.91, 3.06, 10.34], [2.36, 4.31, 1.31], [12.12, 3.78, 2.63], [3.84, 10.81, 9.12], [7.22, 6.9, 5.7], [8.56, 11.67, 10.01], [9.06, 12.07, 6.13], [0.37, 7.43, 8.73], [4.46, 1.31, 9.25], [3.13, 7.63, 10.0], [11.12, 12.41, 8.44], [7.35, 4.53, 0.89], [0.6, 10.36, 10.1], [4.71, 3.02, 12.07], [3.34, 9.95, 11.93], [8.27, 7.19, 8.91], [4.09, 1.71, 6.1], [0.39, 8.33, 12.45], [8.92, 4.86, 10.81], [0.59, 6.88, 2.64], [0.54, 10.27, 3.55], [12.43, 4.99, 5.49], [11.81, 2.02, 6.15], [7.45, 9.78, 7.65], [9.1, 12.14, 0.5], [10.56, 9.5, 8.34], [10.01, 2.58, 0.77], [1.44, 9.76, 7.35], [5.54, 6.96, 8.19], [7.75, 2.11, 11.26], [3.38, 10.62, 2.17], [5.16, 4.65, 5.72], [10.34, 6.79, 6.95], [11.84, 3.63, 11.56], [11.55, 0.26, 2.76], [5.88, 9.4, 4.39], [7.76, 4.52, 3.86], [9.34, 4.13, 6.38], [6.16, 9.28, 10.38]]}}, "density": {"method": "The volume that VASP's r²SCAN gave after the learned potential's quench.", "known_error": "Against 31 measured amorphous metals it was 3% high on average, and its root-mean-square error in a change was 9%.", "g_per_cm3": 6.29}, "resistivity": {"method": "Calculated by the Kubo–Greenwood formula, in r²SCAN without spin, by our plane-wave PAW DFT code, at 500 eV on a shifted 3×3×3 mesh. The formula's delta function is broadened to a half-width of 0.1 eV at 1/e of its height. The conductivity is averaged over the axes. The structure is VASP's relaxed one, with no thermal motion, so the temperature enters only by the Fermi function. Spin–orbit coupling, localisation beyond the cell, and a real sample's impurities, voids and surfaces are left out.", "known_error": "It narrowly missed our bar on 93 measured amorphous metals with under 40% of Mn, Fe and Co. It was about 10% low on average, and the root-mean-square error of the logarithm was 26% (32% among films), against 53% for one constant. By a split made afterwards, the 71 that are based on transition metals give 21% against 28%, with 83% of clearly different pairs in the right order, where our bar is 85%. All ten that measure over 300 µΩ cm came out at 0.4 to 0.7 of that. Only one of the 93 held nitrogen, and none was a boride or phosphide of an early transition metal.", "at_300_k_microohm_cm": 165.0, "at_other_broadenings_microohm_cm": {"0.05 eV": 161.0, "0.2 eV": 169.0, "0.4 eV": 161.0}, "notes_on_the_results": {"cautions": ["Among the checked alloys that were calculated at 100 to 200 µΩ cm, one constant did as well as this method (22%), so a small difference from another such alloy may not be real."]}}, "density_of_states": {"method": "Our sums over the same levels, in r²SCAN without spin, by our plane-wave PAW DFT code, each broadened by exp(−x²/s²) with s = 0.15 eV, and counting both spins.", "known_error": "It wasn't checked against measurements. A measured Sommerfeld coefficient is larger than the bare one, by the electrons' coupling to vibrations and spins.", "at_the_fermi_level_per_ev_and_atom": 0.93}, "run_times": ["r²SCAN ground state and Kubo–Greenwood sums in our DFT code (100 atoms): 253 s on 16 vCPUs (AMD EPYC)."]}